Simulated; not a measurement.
{"formula": "CoNb2O6", "space_group": "P4_2/mnm", "property": "refractive index and optical absorption", "method": {"name": "r²SCAN+U by independent particles, moved to HSE06's gap, without excitons, local fields, phonons or spin–orbit coupling", "program": "dft", "known_error": "We have no test on magnets, and in our tests on 54 other crystals with direct gaps over 1.2 eV, it missed the refractive index measured below the gap by 3% on average."}, "notes": ["In a magnet one shift for all transitions is crude, and those within an ion's own shell, which colour many such crystals, are missing.", "The onsets share the error of HSE06's gap. In our tests on 44 magnetic insulators of 3d metals, HSE06 missed the measured gap, mostly an edge of absorption, by 0.7 eV on average, and was usually too wide.", "The remaining notes are on the crystal's structure and ground state.", "In our tests on oxides, the gap in r²SCAN with a U missed measured ones by 0.5 eV on average, and was about as often too wide as too narrow.", "r²SCAN+U can choose the wrong magnetic order, or give one to a crystal that really has none."], "caution": "Some of these results are doubtful; see the notes after them.", "values": {"refractive_index_at_long_wavelengths": 2.38, "electronic_permittivity": 5.67, "refractive_index_at_589_nm": 2.51, "refractive_index_at_589_nm_by_polarisation": {"across c": 2.49, "along c": 2.55}, "birefringence_at_long_wavelengths": 0.069, "birefringence_at_589_nm": 0.059, "abbe_number": 14, "onset_of_direct_absorption_at_1_per_μm_eV": 3.19, "onset_above_band_gap_eV": 0.04, "onset_of_direct_absorption_at_10_per_μm_eV": 3.66, "direct_absorption_at_589_nm_per_μm": 0, "efficiency_of_an_ideal_solar_cell_0.5_μm_thick_by_direct_absorption_percent": 2.8}, "structure": {"cell": {"a": 4.753, "c": 9.141}, "sites": [["Co", "2a", 0, 0, 0], ["Nb", "4e", 0, 0, 0.331], ["O", "4f", 0.311, 0.311, 0], ["O", "8j", 0.2958, 0.2958, 0.324]], "relaxed_in": "r²SCAN+U (U = 2.3 eV on Co)", "starting_structure": "a calculated one from the Materials Project"}, "ground_state": {"method": "r²SCAN+U", "program": "dft", "energy_above_hull_meV_per_atom": 24, "magnetic_order": "antiferromagnetic"}, "notes_on_the_results": {"notes": ["Every transition is moved up by 0.73 eV, which makes the least direct gap 3.17 eV, as in HSE06. The band gap in HSE06 is 3.14 eV, and without phonons nothing is absorbed between the two.", "The transition across r²SCAN+U's least direct gap is weak: its Kane energy 2|p|²/m is 0.30 eV, as a mean over polarisations (0.45 across c and 0.00 along c). The first transition at that point whose mean Kane energy is 1 eV or more lies 1.49 eV higher.", "Some polarisation reaches 1 per μm at 3.17 eV, and at 3.44 eV all of them do, a spread of 0.27 eV. By axis, it is first reached at 3.17 eV across c and 3.44 eV along c.", "Up to 10 eV, the mean ε₂, smoothed by 0.1 eV, has a peak of 8.3 at 5.0 eV.", "Sunlight (AM1.5G) offers 1.2 mA/cm² above the band gap of 3.14 eV, of which a film 500 nm thick on a mirror, with no reflection at its front, absorbs 1.1. With only the radiative loss of a perfect absorber with that gap, a film's efficiency would be 2.8%.", "The order of its spins splits polarisations that the given structure makes alike, so the spread of the onsets is unsure, and the birefringence may owe something to that order.", "The remaining notes are on the crystal's structure and ground state.", "The crystal lies 24 meV per atom above another structure of this formula, a measured one (COD 8103680) in space group Pbcn."]}, "run_times": {"this_property": ["HSE06 single point with band energies (36 atoms, 45 k-points, bands at 9 k-points, spin-polarised): 2.0 min on 32 vCPUs (AMD EPYC).", "r²SCAN+U single point with independent-particle optics (36 atoms, 96 k-points, 313 bands, k·p interpolation between the k-points, spin-polarised): 4.1 min on 16 vCPUs (AMD EPYC).", "r²SCAN+U single point with independent-particle optics (36 atoms, 96 k-points, 1 k-point for the optics, 109 empty bands, spin-polarised): 2.0 min on 16 vCPUs (AMD EPYC).", "Together these used 2.7 vCPU-hours."]}}